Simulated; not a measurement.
{"film": "amorphous InGaZnO₄ of low density (5.53 g/cm³)", "defect": "one H in an oxygen vacancy", "method": "Plane-wave PAW DFT in VASP 6.6.1, with the potentials In_d, Ga_d_GW, Zn, O and H, at 450 eV, in a periodic amorphous cell of about 72 metal atoms, made self-consistent at the one k-point (¼, ¼, ¼). Each run begins with a rough one in PBEsol, which in a charged cell gives a BRMIX warning, as it starts from neutral atoms. Every run is a single point at a structure that r²SCAN relaxed in our DFT code, in a cell that a learned potential had quenched. A defect's structure is a minimum from a search about one site. It needn't be the lowest there, nor its charge the stable one. The cell has one defect for about 100 O, and a uniform background cancels any charge. Its O are matched to the perfect film's by the least movement, which also names any vacant site, and a distance from the defect is from the nearest of that site and its H. r²SCAN and LAK are meta-GGAs, and HSE06 is a screened hybrid. A hyperfine coupling, as ESR or ENDOR sees it, is between the cell's one unpaired electron and a nucleus, with the atoms at rest, scalar relativity and no spin–orbit coupling. It has an isotropic (Fermi contact) part and a dipolar one, and its principal values include both. The core's polarisation is included for O, and left out for the metals. The nuclear g-factors are 5.586 for ¹H, −0.758 for ¹⁷O, 1.231 for ¹¹⁵In, 1.344 for ⁶⁹Ga and 0.350 for ⁶⁷Zn, from PySCF's table. An atom's spin is that within its own sphere, so the atoms' spins add up to less than one, and H's small sphere holds only about 37% of a neutral H atom's. The spread is the share of the atoms over which the spin lies, by the participation ratio of their spins' sizes. The pattern's standard deviation is that in field of all the ESR lines together, resolved splittings included, from the couplings of all the cell's In, Ga and H, taken as those isotopes, over all directions, at a g of 2 and in a much greater field. It isn't one line's width, and where one nucleus gives most of it, ESR may see separate lines. In, Ga and Zn count as bonded to O within 2.65, 2.35 and 2.5 Å, and to H within 2.45, 2.2 and 2.25, and H to O within 1.3.", "film's_making": "The film is modelled by 8 cubic, periodic and stoichiometric cells of 168 atoms, with no surface and no hydrogen of their own. A learned potential cooled each from a melt, at 10 K/ps from 1,900 to 700 K, in a swollen box that it then released, which left it less dense, with wider voids. r²SCAN relaxed the cells to zero pressure, though a cube keeps a shear stress of about 1 GPa, and aged them: it put a vacancy (neutral, and +2) or a proton at each O, or a hydride beside each metal atom, relaxed, undid that and relaxed again, and kept any form that was over 0.04 eV lower with no O–O or metal–metal bond. A wider search can still find lower ones. A sputtered or ALD film isn't made so, and its structure may differ.", "known_errors": "Such a form is almost never the stable one, and many sites have none. Of about 2,100, 99% lay over the mean of the two neighbouring charges in HSE06, and a neutral H atom by 1.7 to 3.2 eV. In eight small radicals in r²SCAN, each element's largest principal values were on average within 3% of those of PySCF with all electrons. In another, whose spin lies in a p orbital of O, r²SCAN's isotropic part there was 50% too large, and HSE06's 4%. At a Zn with spin in its d shell, the core's term that is left out can exceed the isotropic coupling. In six defects' cells in r²SCAN, four k-points moved the largest isotropic coupling by at most 3%, though in three the gap closed, so a larger cell, which wasn't tried, might not hold the electron so. LAK's and HSE06's values are at r²SCAN's structure, and would differ at their own. No second code has repeated a film.", "lab_check": "Against the largest principal values at ten nuclei, of interstitial Zn in ZnSe, H in CaF₂, muonium in MgO and the radicals ZnH, GaO and InO, HSE06's median miss was 5%, with eight within 30%, which passes our bars of 15% and three quarters. r²SCAN's was 5%, and LAK's 6%. But the only Ga and In among them, in GaO and InO, were 46 and 68% too small in HSE06, 30 and 44% in r²SCAN, and 10 and 12% in LAK. We found no measured coupling of a vacancy, or in a film.", "series": "Hyperfine couplings: single H atoms in oxygen vacancies in amorphous InGaZnO₄ of low density (5.53 g/cm³)", "cell": {"name": "cell 1, site 111", "atoms_with_no_defect": "In24 Ga24 Zn24 O96", "side_Å": 13.11, "film's_density_g/cm³": 5.53}, "charge": "0", "hydrogen_is": "H on metal", "metals_about_the_vacant_site_in_the_perfect_film": "InGa2", "atoms_within_4_Å_of_the_defect_or_described_below,_by_their_numbers_in_this_cell,_xyz_in_Å": "the vacant site: 0.22 0.25 0.10; H 167: 0.00 0.00 0.00; Ga 35: 0.58 -1.34 0.59; In 12: -0.43 0.41 -2.05; O 122: 0.29 2.24 -1.26; Ga 29: 1.55 2.42 0.05; O 139: -0.12 -1.57 2.30; O 154: 2.40 -1.46 0.54; O 134: -0.11 -2.81 -0.33; O 95: -2.45 0.48 -1.53; O 114: 0.80 2.79 1.73; O 105: 3.09 1.36 0.21; O 94: -2.17 1.67 1.45; O 127: 1.95 0.19 2.86; Zn 54: -2.87 2.00 -0.33; Ga 40: -1.04 3.08 1.75; O 112: -0.82 -1.67 -2.99; Ga 36: 0.31 -2.97 -2.12; Zn 51: 3.14 -1.91 -1.11; In 16: 3.70 -0.12 1.71; Ga 41: 1.00 -1.06 3.71; Zn 66: 2.05 -0.76 -3.63; In 10: 2.38 -2.07 -6.48", "about_this_form": ["In r²SCAN this form's highest filled level lies over the conduction edge or within 0.3 eV of it, so in a larger cell the band may take its electrons."], "electrons": "one more than O²⁻, OH⁻, H⁻ and H₂ need", "spin's_spread": {"r²SCAN": 0.049, "LAK": 0.048, "HSE06": 0.039}, "atom_with_the_most_spin_in_its_sphere": {"r²SCAN": "In 12", "LAK": "In 12", "HSE06": "In 12"}, "nuclei,_which_are_any_H_and_the_atoms_with_the_most_spin_or_contact_density": [{"nucleus": "¹H of atom 167", "neighbours_(and_how_many_O_each_metal_has)": "Ga at 1.58 Å (3 O), In at 2.13 Å (4 O); nearest O at 2.59 and 2.79 Å", "spin_in_s,_p_and_d": {"r²SCAN": "0.014 0.001 0.000", "LAK": "0.014 0.001 0.000", "HSE06": "0.013 0.001 0.000"}, "isotropic_coupling_MHz": {"r²SCAN": 55.2, "LAK": 53.9, "HSE06": 50.3}, "principal_values_MHz": {"r²SCAN": [51.8, 53.0, 60.7], "LAK": [50.5, 51.8, 59.5], "HSE06": [46.5, 48.0, 56.4]}}, {"nucleus": "¹¹⁵In of atom 12", "neighbours": "O at 2.09, 2.12, 2.22 and 2.32 Å; H at 2.13 Å; nearest metal Zn at 3.00 Å", "from_the_defect_Å": 2.13, "in_the_perfect_film": "O at 2.11, 2.13, 2.14, 2.24, 2.28 and 2.32 Å; nearest metal Ga at 3.02 Å", "moved_from_there_Å": 0.13, "spin_in_s,_p_and_d": {"r²SCAN": "0.109 0.059 0.007", "LAK": "0.115 0.065 0.004", "HSE06": "0.131 0.062 0.009"}, "isotropic_coupling_MHz": {"r²SCAN": 3419, "LAK": 3359, "HSE06": 3737}, "principal_values_MHz": {"r²SCAN": [3353, 3357, 3546], "LAK": [3288, 3291, 3498], "HSE06": [3665, 3668, 3879]}}, {"nucleus": "¹⁷O of atom 112", "neighbours_(and_how_many_O_each_metal_has)": "Ga at 1.94 Å (4 O), Ga at 1.98 Å (4 O), Zn at 2.03 Å (4 O), In at 2.32 Å (4 O)", "from_the_defect_Å": 3.52, "in_the_perfect_film": "Ga at 1.90 Å (4 O), Ga at 1.94 Å (5 O), Zn at 1.99 Å (4 O), In at 2.24 Å (6 O)", "moved_from_there_Å": 0.24, "spin_in_s,_p_and_d": {"r²SCAN": "0.011 0.059 0.000", "LAK": "0.011 0.060 0.000", "HSE06": "0.013 0.058 0.000"}, "isotropic_coupling_MHz": {"r²SCAN": -105, "LAK": -106, "HSE06": -114}, "principal_values_MHz": {"r²SCAN": [-93, -94, -128], "LAK": [-95, -95, -128], "HSE06": [-102, -102, -139]}}, {"nucleus": "⁶⁷Zn of atom 66", "neighbours": "O at 1.85, 1.97 and 2.02 Å; nearest metal Zn at 2.97 Å", "from_the_defect_Å": 4.24, "in_the_perfect_film": "O at 1.87, 1.90, 2.04 and 2.06 Å; nearest metal Zn at 2.93 Å", "moved_from_there_Å": 0.33, "spin_in_s,_p_and_d": {"r²SCAN": "0.027 0.031 0.012", "LAK": "0.025 0.032 0.013", "HSE06": "0.027 0.032 0.011"}, "isotropic_coupling_MHz": {"r²SCAN": 121, "LAK": 112, "HSE06": 119}, "principal_values_MHz": {"r²SCAN": [112, 115, 134], "LAK": [103, 106, 127], "HSE06": [110, 113, 132]}}, {"nucleus": "¹⁷O of atom 122", "neighbours_(and_how_many_O_each_metal_has)": "Ga at 1.83 Å (4 O), Zn at 2.00 Å (5 O), In at 2.12 Å (4 O)", "from_the_defect_Å": 2.41, "in_the_perfect_film": "Ga at 1.85 Å (4 O), Zn at 1.94 Å (5 O), In at 2.13 Å (6 O)", "moved_from_there_Å": 0.28, "spin_in_s,_p_and_d": {"r²SCAN": "0.006 0.050 0.000", "LAK": "0.006 0.055 0.000", "HSE06": "0.006 0.050 0.000"}, "isotropic_coupling_MHz": {"r²SCAN": -51.6, "LAK": -54.2, "HSE06": -52.9}, "principal_values_MHz": {"r²SCAN": [-41.8, -41.9, -71.2], "LAK": [-44.2, -44.4, -73.9], "HSE06": [-42.8, -43.0, -72.8]}}, {"nucleus": "⁶⁹Ga of atom 35", "neighbours": "O at 1.82, 1.86 and 1.86 Å; H at 1.58 Å; nearest metal Zn at 3.13 Å", "from_the_defect_Å": 1.58, "in_the_perfect_film": "O at 1.81, 1.83, 1.85 and 1.86 Å; nearest metal Zn at 2.85 Å", "moved_from_there_Å": 0.2, "spin_in_s,_p_and_d": {"r²SCAN": "0.005 0.009 0.002", "LAK": "0.005 0.008 0.002", "HSE06": "0.006 0.009 0.003"}, "isotropic_coupling_MHz": {"r²SCAN": 101, "LAK": 97, "HSE06": 112}, "principal_values_MHz": {"r²SCAN": [94, 95, 114], "LAK": [90, 91, 110], "HSE06": [105, 106, 126]}}, {"nucleus": "¹¹⁵In of atom 10", "neighbours": "O at 2.07, 2.13, 2.14, 2.24 and 2.27 Å; nearest metal Ga at 3.02 Å", "from_the_defect_Å": 7.21, "in_the_perfect_film": "O at 2.05, 2.14, 2.18, 2.19 and 2.22 Å; nearest metal Ga at 2.98 Å", "moved_from_there_Å": 0.09, "spin_in_s,_p_and_d": {"r²SCAN": "0.005 0.001 0.001", "LAK": "0.005 0.001 0.000", "HSE06": "0.004 0.001 0.000"}, "isotropic_coupling_MHz": {"r²SCAN": 169, "LAK": 132, "HSE06": 118}, "principal_values_MHz": {"r²SCAN": [167, 168, 171], "LAK": [130, 131, 134], "HSE06": [117, 117, 121]}}], "ESR_pattern's_standard_deviation_mT": {"whole": {"r²SCAN": 351.5, "LAK": 345.2, "HSE06": 383.9}, "without_the_nucleus_that_adds_most": {"r²SCAN": 20.1, "LAK": 15.8, "HSE06": 14.5}}, "run_times": ["r²SCAN single point with spin, and hyperfine couplings, in VASP (168 atoms): 2,593 s on 16 vCPUs (AMD EPYC).", "LAK single point with spin, and hyperfine couplings, in VASP (168 atoms): 2,645 s on 16 vCPUs (AMD EPYC).", "HSE06 single point with spin, and hyperfine couplings, in VASP (168 atoms): 3,053 s on 32 vCPUs (AMD EPYC)."]}